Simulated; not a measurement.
{"formula": "CsGdZnSe3", "space_group": "Cmcm", "property": "Bader charges", "method": {"name": "r²SCAN+rVV10, with Bader's analysis of the density", "program": "our DFT code", "known_error": "In our tests on over 100 crystals, our DFT code's and VASP's mean charges of an element differed by 0.01 e in the median, and by about 0.3 e at most, in perchlorates, where our DFT code's match a calculation with all the electrons."}, "notes": ["A Bader charge is not an oxidation state: in a salt it's usually smaller, and in an alloy it also counts how the atoms share the space.", "Our own script averages the atoms' charges, and gives any maximum of the density on a bond between two like atoms of a non-metal or metalloid to those atoms.", "The remaining notes are on the crystal's structure and ground state.", "The gap in r²SCAN+rVV10 is typically 20 to 30% too narrow, by our tests.", "r²SCAN+rVV10 can choose the wrong magnetic order, or give one to a crystal that really has none."], "structure": {"cell": {"a": 4.159, "b": 15.771, "c": 10.997}, "sites": [["Cs", "4c", 0, 0.2592, 0.25], ["Gd", "4a", 0, 0, 0], ["Zn", "4c", 0, 0.5407, 0.25], ["Se", "4c", 0, 0.9459, 0.25], ["Se", "8f", 0, 0.38, 0.5608]], "relaxed_in": "r²SCAN+rVV10", "starting_structure": "a measured one from the Crystallography Open Database"}, "values": {"mean_charges_e": {"Cs": 0.81, "Gd": 1.86, "Zn": 0.73, "Se": -1.13}, "mean_basin_volumes_Å3": {"Cs": 37.6, "Gd": 17.1, "Zn": 14.4, "Se": 37.1}}, "ground_state": {"method": "r²SCAN+rVV10", "program": "our DFT code", "energy_above_hull_meV_per_atom": 0, "magnetic_order": "antiferromagnetic"}, "run_times": {"this_property": ["Our DFT code, r²SCAN+rVV10 single point with Bader charges (24 atoms, 72 k-points, spin-polarised): 1.9 min on 16 vCPUs (AMD EPYC)."]}}